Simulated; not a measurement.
{"formula": "RhIr3Ge4", "space_group": "Pm", "property": "relaxed structure and formation energy", "method": {"name": "r²SCAN", "program": "our DFT code", "known_error": "On alloys and other crystals with few anions or none in our tests, it missed measured formation enthalpies by 0.05 eV per atom and volumes by 1.5% on average. Its competing phases and elements may have used any of our builds. Put on one zero, their energies agreed within 0.13 meV per atom in nine of ten, but about one magnetic run in fifty ended in another state."}, "notes": ["A learned potential took the relaxation's first steps, and DFT finished it. No distortion of lower symmetry was looked for, except any that an order of spins or orbitals brings, so the crystal may be unstable against one.", "The values with spin–orbit coupling rest on a further run, with no atom moved. All the others leave it out. In our tests on six compounds, our DFT code and VASP differed by 0.01 eV per atom on average in the coupling's effect on the formation energy.", "The hull is built from a list of measured and predicted phases of these elements, in the same method. Most of those were relaxed by a learned potential and then loosely by DFT, which in a few left the potential's cell as it was.", "In our tests the cohesive energies of 22 transition metals missed by 0.4 eV per atom on average, and a compound carries its elements' errors in proportion.", "The states at the Fermi level are averaged over about 0.1 eV.", "A label such as Ir1 counts that element's sites, in the structure's order.", "The formation energy is relative to fcc Rh, fcc Ir and diamond Ge.", "Our list of phases has no other structure of this formula, so none was compared."], "structure": {"cell": {"a": 5.589, "b": 3.527, "c": 6.298, "beta": 89.98}, "sites": [["Rh", "1a", 0, 0, 0], ["Ir", "1a", 0.4996, 0, 0.0846], ["Ir", "1b", 0.0054, 0.5, 0.5826], ["Ir", "1b", 0.505, 0.5, 0.5008], ["Ge", "1a", 0.31, 0, 0.7178], ["Ge", "1a", 0.8083, 0, 0.3675], ["Ge", "1b", 0.1983, 0.5, 0.214], ["Ge", "1b", 0.6953, 0.5, 0.8682]], "relaxed_in": "r²SCAN", "before_relaxation": {"source": "a calculated one from the Open Quantum Materials Database", "space_group": "Pm", "cell": {"a": 5.665, "b": 3.488, "c": 6.421, "beta": 90.01}, "sites": [["Rh", "1a", 0, 0, 0], ["Ir", "1a", 0.4996, 0, 0.0874], ["Ir", "1b", 0.0077, 0.5, 0.5861], ["Ir", "1b", 0.5074, 0.5, 0.5012], ["Ge", "1a", 0.3116, 0, 0.7239], ["Ge", "1a", 0.8102, 0, 0.3644], ["Ge", "1b", 0.1984, 0.5, 0.2205], ["Ge", "1b", 0.6968, 0.5, 0.8657]]}}, "values": {"formation_energy_eV_per_atom": -0.395, "energy_above_hull_meV_per_atom": 0, "cohesive_energy_eV_per_atom": 5.69, "band_gap_eV": 0.0, "states_at_fermi_level_per_eV_per_atom": 0.49, "unenhanced_sommerfeld_coefficient_mJ_per_K2_per_mol_of_atoms": 1.17, "density_g_per_cm3": 12.98, "volume_Å3_per_atom": 15.52, "magnetic_order": "none", "formation_energy_with_spin_orbit_eV_per_atom": -0.377, "band_gap_with_spin_orbit_eV": 0.0, "states_at_fermi_level_with_spin_orbit_per_eV_per_atom": 0.5, "dimensions_of_bonding": 3, "is_polar": true, "nearest_neighbours_Å": {"Ir–Ge": 2.48, "Rh–Ge": 2.48}, "neighbours": {"Rh": "6 Ge (3 at 2.48, 1 at 2.55 and 2 at 2.59 Å) and 4 Ir (1 at 2.84, 1 at 2.85 and 2 at 3.17 Å)", "Ir1 and Ir2": "6 Ge at 2.48 to 2.59 Å, 2 Rh at 2.84 to 3.17 Å and 2 Ir at 2.84 to 3.16 Å", "Ir3": "6 Ge at 2.48 to 2.59 Å and 4 Ir (2 at 2.84 and 2 at 3.16 Å)", "Ge1 and Ge2": "1 Rh at 2.48 to 2.55 Å, 5 Ir at 2.48 to 2.59 Å and 2 Ge at 2.94 to 2.97 Å", "Ge3": "2 Rh at 2.48 Å, 4 Ir (1 at 2.49, 1 at 2.56 and 2 at 2.57 Å) and 2 Ge at 2.97 Å", "Ge4": "4 Ir (2 at 2.48, 1 at 2.50 and 1 at 2.55 Å), 2 Rh at 2.59 Å and 2 Ge at 2.94 Å"}, "shortest_distances_of_other_pairs_Å": {"Rh–Rh": 3.53}, "lowest_mixture_of_other_formulas": [{"formula": "IrGe", "space_group": "Pnma", "share_of_atoms": 0.5, "formation_energy_eV_per_atom": -0.335, "structure_is_from": "the Materials Project"}, {"formula": "RhIrGe2", "space_group": "Pmn2_1", "share_of_atoms": 0.5, "formation_energy_eV_per_atom": -0.454, "structure_is_from": "OQMD"}], "energy_above_that_mixture_meV_per_atom": 0}, "notes_on_the_results": {"notes": ["The relaxed crystal is itself among the listed phases, one from OQMD.", "No lower state came from starting with parallel or opposed spins."]}, "run_times": {"relaxation_and_ground_state": ["The learned potential PET-MAD, first guess at the structure, which DFT may not use (8 atoms): 15 s on 4 vCPUs (Intel Xeon).", "Our DFT code, r²SCAN single point, 7 runs (8 atoms): from 12 s (240 k-points, light settings) to 30 s (240 k-points, spin-polarised, light settings) on 4 vCPUs (AMD EPYC), summing to 2.4 min.", "Our DFT code, r²SCAN single point, 5 runs: from 14 s (8 atoms, 672 k-points) to 24 s (16 atoms, 120 k-points, spin-polarised, light settings) on 16 vCPUs (AMD EPYC), summing to 99 s.", "Our DFT code, r²SCAN relaxation (8 atoms, 288 k-points, 6 steps): 16 s on 16 vCPUs (AMD EPYC).", "Our DFT code, r²SCAN single point with band energies (8 atoms, 360 k-points, bands at 486 k-points): 17 s on 16 vCPUs (AMD EPYC).", "Our DFT code, r²SCAN single point with density of states (8 atoms, 160 k-points, 1,280-point k-mesh for the density of states): 15 s on 16 vCPUs (AMD EPYC).", "Our DFT code, r²SCAN+SOC single point with density of states (8 atoms, 160 k-points, 1,280-point k-mesh for the density of states): 53 s on 16 vCPUs (AMD EPYC).", "Together these used 64 vCPU-minutes."]}}